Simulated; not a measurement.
{"material": "amorphous Si₁₅Sb₉Te₇₆", "nominal_atomic_percent": {"Sb": 9.0, "Si": 15.0, "Te": 76.0}, "how_its_cells_were_made": "A learned potential (a NEP) cooled 6 melts of about 100 atoms (starting temperature 1200 K) at 0.7 K/ps, under 0.3 GPa, and another, PET-MAD, annealed them. VASP, in r²SCAN+rVV10 without spin, then relaxed each glass's atoms and volume at 0 K. The melts were cooled under a load, which was chosen to bring six trial glasses near their measured densities. So fast a quench leaves more disorder than a real glass has, and the composition may really crystallise or unmix.", "cell": "Number 6 of 6. One cell's values scatter about the glass's.", "atoms_in_the_cell": {"Sb": 10, "Si": 15, "Te": 77}, "structure": {"method": "A learned potential's quench, last relaxed in r²SCAN+rVV10 by our DFT code.", "cubic_cell_side_angstrom": 15.529, "positions_angstrom": {"Sb": [[0.0, 1.78, 10.12], [4.02, 8.74, 1.57], [8.95, 6.68, 12.04], [8.49, 2.97, 14.18], [14.34, 9.87, 8.2], [5.2, 3.2, 0.44], [3.93, 3.35, 10.27], [13.61, 15.28, 5.63], [13.59, 13.74, 9.29], [12.63, 2.92, 12.37]], "Si": [[12.35, 5.32, 9.68], [8.42, 4.48, 5.52], [10.98, 2.44, 5.34], [7.06, 13.27, 0.08], [13.78, 7.63, 2.69], [0.27, 9.92, 0.4], [9.99, 13.31, 8.27], [4.29, 15.23, 9.65], [7.31, 12.63, 5.69], [9.57, 10.31, 10.37], [5.53, 13.92, 12.82], [10.86, 11.56, 6.96], [10.62, 14.72, 14.89], [6.85, 7.8, 10.87], [5.63, 6.04, 3.77]], "Te": [[4.17, 5.79, 1.7], [13.75, 9.1, 14.7], [11.69, 12.51, 14.14], [13.43, 2.61, 5.97], [7.44, 6.33, 14.59], [1.19, 9.45, 6.59], [3.25, 12.9, 12.34], [14.14, 3.81, 2.24], [0.32, 15.42, 3.71], [6.35, 0.07, 11.1], [7.31, 12.18, 13.37], [12.71, 0.23, 0.3], [13.2, 11.92, 6.14], [0.05, 15.04, 7.75], [7.15, 10.0, 9.62], [1.65, 4.57, 9.09], [10.22, 12.74, 10.72], [11.63, 8.65, 3.6], [1.59, 12.14, 6.05], [0.35, 12.71, 3.3], [5.15, 8.34, 12.68], [3.58, 4.57, 12.81], [10.69, 0.21, 4.17], [0.33, 11.83, 9.82], [6.65, 14.64, 4.27], [14.14, 15.28, 11.63], [10.15, 9.32, 12.56], [1.34, 5.99, 12.01], [10.01, 6.57, 0.12], [12.51, 5.76, 12.14], [9.53, 0.5, 13.05], [3.85, 7.95, 8.64], [0.08, 12.48, 0.1], [4.67, 1.18, 7.61], [6.35, 11.67, 1.97], [10.99, 4.01, 15.02], [5.56, 10.78, 5.65], [8.26, 6.93, 6.14], [9.87, 5.95, 9.11], [9.46, 11.61, 4.83], [7.5, 13.43, 8.07], [11.19, 1.91, 1.92], [3.54, 11.74, 3.98], [5.84, 6.06, 9.31], [0.3, 9.15, 2.82], [0.76, 4.29, 0.54], [5.4, 15.11, 15.06], [1.82, 6.01, 5.16], [2.78, 8.49, 11.16], [12.53, 2.8, 9.52], [13.92, 6.44, 8.1], [2.63, 0.91, 11.24], [10.49, 9.87, 1.45], [2.28, 3.65, 6.46], [9.06, 14.2, 1.29], [10.97, 9.44, 8.39], [4.24, 7.38, 5.38], [4.21, 14.91, 5.54], [9.16, 2.63, 7.09], [14.1, 5.7, 4.32], [12.25, 12.05, 1.26], [6.57, 9.25, 0.49], [13.68, 6.58, 0.39], [6.16, 3.72, 4.65], [15.13, 10.57, 12.19], [1.79, 1.75, 0.39], [7.72, 2.64, 1.37], [14.8, 8.19, 10.57], [2.4, 9.09, 14.84], [10.33, 4.4, 3.85], [11.27, 15.41, 7.96], [8.4, 4.03, 10.48], [7.7, 7.44, 3.46], [3.89, 12.83, 9.34], [15.47, 3.07, 12.73], [2.71, 13.42, 15.35], [3.71, 1.87, 2.39]]}}, "density": {"method": "The volume that VASP's r²SCAN+rVV10 gave after the learned potential's quench.", "known_error": "It was about 4% under the measured density in 32 chalcogenide glasses and films.", "g_per_cm3": 5.08}, "thermal_conductivity": {"method": "Calculated by the harmonic theory of Allen and Feldman, in r²SCAN+rVV10 without spin, by our plane-wave PAW DFT code. That relaxed the cell's atoms again at its volume, to 0.003 eV/Å, and found its force constants by perturbation theory, at 300 eV and Γ. They were interpolated to 4×4×4 wavevectors, with the long-ranged forces of the Born charges. A mode's diffusivity sums its couplings to the others by the heat flux, and we gave that sum's delta function a Gaussian's standard deviation of 0.28 meV, which is four spacings of the lower half of the modes. The modes have Bose–Einstein statistics, and the structure is frozen at every temperature. Anharmonicity, the long free paths of sound waves, any electrons' heat and a film's interfaces are left out.", "known_error": "It usually reads low, and it failed its check on changes. For about 35 chalcogenide glasses and films at room temperature, it gave a median of about 0.75 of the measured value, and 0.6 to 1.15 for eight in ten. Most bulk selenides read about 0.7, as did Ge₂Sb₂Te₅, the best-measured film, while one laboratory's films and two Te-rich glasses mostly read high. It followed the changes among bulk Ge–Ga–Se glasses, but among like tellurides it did worse than assuming none. Other temperatures are unchecked, and many such glasses soften or crystallise below 600 K.", "at_300_k_w_per_m_k": 0.114, "along_x_y_and_z_at_300_k_w_per_m_k": [0.119, 0.119, 0.104], "by_temperature_w_per_m_k": {"100 K": 0.107, "150 K": 0.111, "200 K": 0.113, "250 K": 0.113, "300 K": 0.114, "400 K": 0.114, "500 K": 0.115, "600 K": 0.115}}, "dielectric_response": {"method": "Perturbation theory in r²SCAN+rVV10 by our DFT code, on one shifted k-point, with the ions' part from the harmonic modes at Γ. One soft mode can dominate that part in a cell.", "known_error": "These weren't checked against measurements, and defect levels in a quenched cell's gap can inflate them. In 99 chalcogenide cells the electronic constant was a median 6% above that of a method in VASP, and the static one 9%. In this cell, the program warned that the k-points may be too few for this response.", "electronic_dielectric_constant": 13.5, "static_dielectric_constant": 26.0, "mean_born_charges_e": {"Sb": 3.25, "Si": 2.03, "Te": -0.82}}, "run_times": ["r²SCAN+rVV10 relaxation, perturbation theory with a field and Allen–Feldman sums in our DFT code (102 atoms): 3,271 s on 16 vCPUs (AMD EPYC)."]}